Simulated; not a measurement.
{"formula": "NaCuThTe3", "space_group": "Cmcm", "property": "orbital make-up of the electronic states", "method": {"name": "r²SCAN+rVV10, with Löwdin's projections of the states", "program": "our DFT code", "known_error": "In our tests on 61 crystals, our DFT code and VASP agreed within 0.05 eV on a centre and 1 point on a share nine times in ten, but another choice of orbitals often changes a share by 10 to 60% of itself, and typically moves a centre by 0.1 eV, or by 0.3 for an early metal's d and 0.7 for a metal's p."}, "notes": ["Our DFT code projects the states on free atoms' orbitals, made orthogonal by Löwdin's method, and our own script averages over energy, so counts and shares are approximate.", "A shell's centre is the mean energy of the middle 80% of its filled states, over all its element's atoms, and its marks are the means around their 10% and 90% points. Its count includes its share of the bonds, so a formally empty shell has one too.", "Energies are from the valence-band top, and states are counted down to −12 eV, or −17 for Th 6d, Te 5s and Te 5p. A shell may have gaps between its marks, so its centre is a mean and needn't be a level. Weight in a distant band can pull a mark far out, and the centre too.", "The shares of the highest filled and the lowest empty state are means over any states that are degenerate with them. Those within 0.3 eV can differ, since a flatter band nearby can outweigh that state.", "In reality the 5f states of Th are much changed by spin–orbit coupling and by correlation, which are left out, so their figures are only a rough guide.", "The rest of the states lies in shells that aren't named, such as most elements' outer s, or in no orbital, as between the atoms. Most metals' empty p shells aren't projected on, so their neighbours' counts and shares take in part of that weight.", "The d shell of Th is wide enough to take in part of the neighbours' states, so its weight in the filled states can be too high.", "The f shell of Th is empty in the free atom, so its count is mixed in from other states, and its weight in the filled states depends much on the projection.", "r²SCAN puts the empty f levels of Th too low, so their share of the lowest empty states can be too high.", "These states are calculated without spin–orbit coupling, which would split Te 5p, Th 5f and Th 6d.", "The remaining notes are on the crystal's structure and ground state.", "r²SCAN+rVV10 puts Cu's and Ag's filled d levels too high, so such a compound's gap is typically 0.6 to 1.1 eV too narrow, and can close.", "With spin–orbit coupling a gap in r²SCAN+rVV10 is usually too narrow, so it needn't be nearer the real one than the gap without."], "structure": {"cell": {"a": 4.338, "b": 14.454, "c": 11.528}, "sites": [["Na", "4c", 0, 0.2422, 0.25], ["Cu", "4c", 0, 0.5248, 0.25], ["Th", "4a", 0, 0, 0], ["Te", "4c", 0, 0.9157, 0.25], ["Te", "8f", 0, 0.3582, 0.5758]], "relaxed_in": "r²SCAN+rVV10", "starting_structure": "a calculated one from the Open Quantum Materials Database"}, "values": {"filled_shells": {"Cu 3d": {"electrons_per_atom": 9.8, "centre_eV": -1.97, "lower_mark_eV": -2.9, "upper_mark_eV": -0.8}, "Th 6d": {"electrons_per_atom": 2.5, "centre_eV": null, "lower_mark_eV": null, "upper_mark_eV": -0.9}, "Th 5f": {"electrons_per_atom": 0.6, "centre_eV": -1.2, "lower_mark_eV": -4.0, "upper_mark_eV": -0.3}, "Te 5s": {"electrons_per_atom": 1.7, "centre_eV": -10.58, "lower_mark_eV": -11.1, "upper_mark_eV": -8.5}, "Te 5p": {"electrons_per_atom": 4.6, "centre_eV": -2.18, "lower_mark_eV": -3.8, "upper_mark_eV": -0.6}}, "shares_within_0.3_eV_of_the_valence_band_top_percent": {"Te 5p": 58, "Cu 3d": 25, "Th 5f": 11, "Th 6d": 3, "the rest": 2}, "shares_within_0.3_eV_of_the_conduction_band_bottom_percent": {"Th 6d": 72, "Te 5p": 12, "Th 5f": 5, "Cu 3d": 2, "Te 5s": 1, "the rest": 8}, "shares_of_the_highest_filled_state_percent": {"Te 5p": 58, "Cu 3d": 28, "Th 5f": 12, "the rest": 2}, "shares_of_the_lowest_empty_state_percent": {"Th 6d": 75, "Te 5p": 11, "Cu 3d": 3, "Te 5s": 1, "the rest": 10}}, "ground_state": {"method": "r²SCAN+rVV10", "program": "our DFT code", "energy_above_hull_meV_per_atom": 7, "magnetic_order": "none"}, "notes_on_the_results": {"notes": ["Part of Th 6d lies far down, among the s bands, which pull its lower mark down to −9.4 eV, and can pull its centre too, which comes out at −3.01 eV, so neither is given as a value."]}, "run_times": {"this_property": ["Our DFT code, r²SCAN+rVV10 single point with density of states (12 atoms, 108 k-points, 845-point k-mesh for the density of states): 45 s on 16 vCPUs (Intel Xeon)."]}}